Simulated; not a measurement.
{"formula": "C13H18N6O", "space_group": "P-1", "property": "orbital make-up of the electronic states", "method": {"name": "r²SCAN+rVV10, with Löwdin's projections of the states", "program": "our DFT code", "known_error": "In our tests on 61 crystals, our DFT code and VASP agreed within 0.05 eV on a centre and 1 point on a share nine times in ten, but another choice of orbitals often changes a share by 10 to 60% of itself, and typically moves a centre by 0.1 eV, or by 0.3 for an early metal's d and 0.7 for a metal's p."}, "notes": ["Our DFT code projects the states on free atoms' orbitals, made orthogonal by Löwdin's method, and our own script averages over energy, so counts and shares are approximate.", "A shell's centre is the mean energy of the middle 80% of its filled states, over all its element's atoms, and its marks are the means around their 10% and 90% points. Its count includes its share of the bonds, so a formally empty shell has one too.", "What a shell has below the lowest energy that is counted, as in the 2s bands of N, O and F, is left out, so its count can be short.", "Energies are from the valence-band top, and states are counted down to −12 eV. A shell may have gaps between its marks, so its centre is a mean and needn't be a level. Weight in a distant band can pull a mark far out, and the centre too.", "The shares of the highest filled and the lowest empty state are means over any states that are degenerate with them. Those within 0.3 eV can differ, since a flatter band nearby can outweigh that state.", "The rest of the states lies in shells that aren't named, such as most elements' outer s, or in no orbital, as between the atoms.", "The remaining notes are on the crystal's structure and ground state.", "In a crystal of molecules, the gap in r²SCAN+rVV10 was typically 35 to 45% narrower than by G₀W₀ in our tests."], "structure": {"cell": {"a": 9.363, "b": 9.374, "c": 9.419, "alpha": 82.58, "beta": 63.58, "gamma": 61.54}, "sites": [["C", "2i", 0.0211, 0.1683, 0.404], ["C", "2i", 0.0581, 0.4218, 0.3274], ["C", "2i", 0.1221, 0.4618, 0.6502], ["C", "2i", 0.2023, 0.7777, 0.8794], ["C", "2i", 0.2233, 0.9952, 0.699], ["C", "2i", 0.2203, 0.7369, 0.0184], ["C", "2i", 0.252, 0.9536, 0.9581], ["C", "2i", 0.2971, 0.1995, 0.3212], ["C", "2i", 0.2847, 0.0868, 0.9678], ["C", "2i", 0.3106, 0.323, 0.9006], ["C", "2i", 0.3345, 0.3287, 0.2822], ["C", "2i", 0.4184, 0.3545, 0.6045], ["C", "2i", 0.4616, 0.331, 0.7469], ["H", "2i", -0.0064, 0.8641, 0.6941], ["H", "2i", 0.0989, 0.0563, 0.4432], ["H", "2i", 0.1123, 0.7598, 0.4996], ["H", "2i", 0.0961, 0.1072, 0.7273], ["H", "2i", 0.1455, 0.3358, 0.6481], ["H", "2i", 0.184, 0.7184, 0.8024], ["H", "2i", 0.2433, 0.9114, 0.6138], ["H", "2i", 0.1898, 0.4426, 0.9312], ["H", "2i", 0.2122, 0.6369, 0.0871], ["H", "2i", 0.3267, 0.0801, 0.0616], ["H", "2i", 0.3331, 1.0266, 0.6482], ["H", "2i", 0.3276, 0.8248, 0.216], ["H", "2i", 0.3519, 0.3008, 0.9972], ["H", "2i", 0.3763, 0.0717, 0.3286], ["H", "2i", 0.4238, 0.2415, 0.5762], ["H", "2i", 0.4595, 0.3297, 0.2516], ["H", "2i", 0.4769, 0.4347, 0.7679], ["H", "2i", 0.4743, 0.629, 0.4969], ["O", "2i", 0.3732, 0.8155, 0.2955], ["N", "2i", 0.1209, 0.2602, 0.3501], ["N", "2i", 0.186, 0.466, 0.2877], ["N", "2i", 0.2225, 0.9151, 0.8421], ["N", "2i", 0.2454, 0.4954, 0.6338], ["N", "2i", 0.2514, 0.8462, 0.0659], ["N", "2i", 0.267, 0.2018, 0.8781]], "relaxed_in": "r²SCAN+rVV10", "starting_structure": "a measured one from the Crystallography Open Database"}, "values": {"filled_shells": {"C 2p": {"electrons_per_atom": 2.7, "centre_eV": -5.42, "lower_mark_eV": -9.5, "upper_mark_eV": -1.3}, "H 1s": {"electrons_per_atom": 0.7, "centre_eV": -5.76, "lower_mark_eV": -9.5, "upper_mark_eV": -2.1}, "O 2p": {"electrons_per_atom": 4.8, "centre_eV": -3.56, "lower_mark_eV": -8.2, "upper_mark_eV": -1.0}, "N 2p": {"electrons_per_atom": 3.4, "centre_eV": -4.07, "lower_mark_eV": -9.1, "upper_mark_eV": -0.9}}, "shares_within_0.3_eV_of_the_valence_band_top_percent": {"C 2p": 68, "N 2p": 26, "H 1s": 3, "O 2p": 1, "the rest": 2}, "shares_within_0.3_eV_of_the_conduction_band_bottom_percent": {"N 2p": 50, "C 2p": 42, "H 1s": 3, "the rest": 5}, "shares_of_the_highest_filled_state_percent": {"C 2p": 66, "N 2p": 28, "H 1s": 3, "O 2p": 1, "the rest": 2}, "shares_of_the_lowest_empty_state_percent": {"N 2p": 50, "C 2p": 41, "H 1s": 3, "the rest": 6}}, "ground_state": {"method": "r²SCAN+rVV10", "program": "our DFT code", "energy_above_hull_meV_per_atom": 214, "magnetic_order": "none"}, "notes_on_the_results": {"notes": ["The remaining notes are on the crystal's structure and ground state.", "Its volume ends 8% smaller than in the measured structure from which it began. The calculation leaves out thermal and zero-point expansion."]}, "run_times": {"this_property": ["Our DFT code, r²SCAN+rVV10 single point with density of states (76 atoms, 36 k-points, 392-point k-mesh for the density of states): 5.5 min on 16 vCPUs (Intel Xeon)."]}}